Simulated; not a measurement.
{"step": "the O vacancy + H₂ → 2 H on its cations", "site": "a vacancy of O", "place": "0.9 Å into the amorphous Al₂O₃ from interface 1, amorphous HfO₂ under amorphous Al₂O₃", "stack": "amorphous HfO₂ on amorphous Al₂O₃", "series": ["the reactions of one O vacancy (at O201, a vacancy of O) in a stack of amorphous HfO₂ on amorphous Al₂O₃, by the reagent", "the step the O vacancy + H₂ → 2 H on its cations, at the O vacancy of amorphous Al₂O₃ in a stack of amorphous HfO₂ on amorphous Al₂O₃, by its depth at interface 1, amorphous HfO₂ under amorphous Al₂O₃", "the O vacancy + H₂ → 2 H on its cations, at the vacancy that O201 leaves in a stack of amorphous HfO₂ on amorphous Al₂O₃, and in stacks made from the same glass, by the share of Zr among Hf and Zr"], "model": "The clean cell has 250 atoms and is 11.0 × 11.0 Å in the plane. It repeats 12 Å of amorphous HfO₂ and 11 Å of amorphous Al₂O₃, with no vacuum. The periodic stack has 12 Å of amorphous HfO₂ and 11 Å of amorphous Al₂O₃, with two abrupt interfaces and no hydrogen. Both glasses were melted and quenched together, with walls to keep their cations from mixing, on the learned potential NEP89, and then annealed on the learned potential PET-MAD, while a restraint kept the layers from polarising along the normal. This one was chosen from 8 that r²SCAN relaxed, by their energies, gaps, built-in fields and odd coordinations. r²SCAN aged it by keeping whichever of 210 local disturbances lowered it, and relaxed its atoms and its period at a fixed area. It is one model of many possible local structures.", "method": "Plane-wave PAW DFT in our DFT code, with waves that fade out about a cutoff of 510 eV and end at 561, the one k-point (¼, ¼, ¼) and 0.01 eV of Gaussian smearing. A model of springs sketched routes for this step, with its possible partners and the sides from which they meet. A learned potential followed those, and proposed 3 routes. The meta-GGA r²SCAN took a single point at each one's top, and relaxed the ends of each, with all atoms free in a fixed lattice. It ran a climbing-image nudged elastic band of five inner images on 3 of them, and the one with about the lowest top is given, with a preference for the named bonds and for low ends. The screened hybrid HSE06 then relaxed that route's ends and band again. The values in the double range-separated hybrid HISS are single points on HSE06's structures. The values in r²SCAN+rVV10 and the GGA RPBE are single points on r²SCAN's structures. The periodic images of each stage's fitted dipole are removed by this study's own model of layered dielectrics. Every functional's start, top and end were solved with a search for lower electronic states. This is one step at one site of one model, and another mechanism can be lower. The energies have no vibrations, tunnelling or temperature.", "known_errors": "Against 10 measured activation energies of H₂'s reaction with dangling bonds and of the H's loss, with zero-point terms, HSE06 was 0.35 eV off on average (16% of their size). That missed our marks, but beat predicting no change between like cases. The others' mean misses were: HISS 0.36 eV (17%), r²SCAN 0.39 eV (18%). At the Si and Ge of a channel, its barriers counted from H₂ in the gas were on average 0.33 eV too low (21%), and its energies to free an H atom 0.48 eV too high (18%). Some of the measured barriers count from H₂ dissolved in the oxide, which could move that first error by 0.1 eV (6%) either way. Those are all in Si, SiGe, SiC or SiO₂, and no other material's, passivant's or step's energy was checked. In 162 cases drawn at random, a wider search from another seed found a top over 0.1 eV lower in r²SCAN for 11, by up to 1.05 eV (65% of its barrier). In 124 cases, VASP's r²SCAN barrier on the same structures differed by 0.01 eV on average (0.9%). A site alone was relaxed once from the clean stack's structure, with no search for lower forms. ", "notes": ["In r²SCAN another route's end, with the products placed otherwise, lies 0.75 eV under this one's, so the barrier from there is that much higher."], "conventions": "The reaction energy is the end's less the start's. Each is this route's own local minimum, with the reactants or the products side by side, and their lowest form can lie well under it. Atoms keep their numbers in the clean stack, but for added ones and the site's own H, which follow those, and z runs across the layers. Each near atom is given in one periodic image, so a bond may cross the cell's edge. An IAO charge is an atom's charge in our DFT code's intrinsic atomic orbitals.", "bonds_in_HSE06": {"broken": ["H251–H252"], "formed": ["Hf17–H252", "Al157–H251", "Al158–H252"]}, "barrier_eV": {"HSE06": 0.24, "HISS": 0.3, "r²SCAN": 0.15, "r²SCAN+rVV10": 0.16, "RPBE": 0.21}, "reverse_barrier_eV": {"HSE06": 1.27, "HISS": 1.51, "r²SCAN": 1.24, "r²SCAN+rVV10": 1.22, "RPBE": 1.01}, "reaction_energy_eV": {"HSE06": -1.03, "HISS": -1.2, "r²SCAN": -1.1, "r²SCAN+rVV10": -1.07, "RPBE": -0.8}, "eV over the neutral site alone and H₂ in the gas": {"start": {"HSE06": 0.74, "HISS": 0.69, "r²SCAN": 0.69, "r²SCAN+rVV10": 0.58, "RPBE": 1.11}, "top": {"HSE06": 0.99, "HISS": 0.99, "r²SCAN": 0.84, "r²SCAN+rVV10": 0.74, "RPBE": 1.32}, "end": {"HSE06": -0.29, "HISS": -0.51, "r²SCAN": -0.41, "r²SCAN+rVV10": -0.48, "RPBE": 0.3}}, "agreement_of_the_functionals": {"spread_of_the_barrier": "0.15 eV, or 62% of HSE06's barrier", "all_give_the_reaction_energy_one_sign": true}, "paths": {"HSE06": {"distance_along_it_angstrom": [0.0, 0.34, 0.79, 1.12, 1.67, 2.16, 2.65], "uncorrected_energy_eV": [0.0, 0.03, 0.13, 0.24, -0.42, -0.92, -1.02], "lengths_angstrom": {"Hf17–H252": [3.34, 3.25, 3.08, 2.97, 2.71, 2.37, 2.15], "Al157–H251": [2.07, 2.02, 1.95, 1.81, 1.62, 1.62, 1.66], "Al158–H251": [3.36, 3.18, 2.92, 2.85, 3.01, 3.14, 2.93], "Al158–H252": [2.63, 2.45, 2.2, 1.99, 1.71, 1.67, 1.68], "H251–H252": [0.76, 0.77, 0.81, 1.0, 1.63, 2.12, 2.26]}}, "r²SCAN": {"distance_along_it_angstrom": [0.0, 0.99, 1.5, 2.14, 2.59, 3.1, 3.68], "uncorrected_energy_eV": [0.0, 0.15, -0.39, -1.03, -1.08, -1.08, -1.08], "lengths_angstrom": {"Hf17–H252": [3.3, 2.96, 2.72, 2.28, 2.13, 2.07, 2.14], "Al157–H251": [2.07, 1.81, 1.64, 1.63, 1.66, 1.69, 1.66], "Al158–H251": [3.34, 2.85, 2.98, 3.12, 2.9, 2.47, 2.95], "Al158–H252": [2.61, 2.0, 1.73, 1.67, 1.67, 1.69, 1.67], "H251–H252": [0.76, 0.99, 1.56, 2.19, 2.27, 2.19, 2.27]}}}, "hydrogen's_vibrations_in_r²SCAN": {"moving_atoms_with_all_others_held": ["H251", "H252"], "harmonic_modes_per_cm": {"start": [385, 499, 685, 795, 937, 3907], "top": ["172i", 638, 872, 1138, 1220, 1492], "end": [629, 664, 847, 1021, 1616, 1656], "H₂ in the gas": [4437]}, "zero_point_energy_to_add_eV": {"barrier": {"H": -0.115, "D": -0.081}, "top_over_H₂_in_the_gas": {"H": 0.06, "D": 0.04}, "reverse_barrier": {"H": -0.066, "D": -0.047}, "reaction_energy": {"H": -0.048, "D": -0.034}}}, "rates": {"about": "Estimates as (kT/h) exp(−barrier/kT), with any zero-point term above, and with no entropy or tunnelling. They are for atoms that already lie as at that end, so the supply of a reactant isn't in them. A barrier under 0.15 eV has none, nor has a path with no top between its ends, or an end that is held or that lies over a dip. The isotope ratio is from the harmonic partition functions of the modes above. An error of 0.1 eV is a factor of 18 at 125 °C, and of 6 at 400 °C.", "forward at 125 °C": {"log10_per_second": {"HISS": 10.6}, "rate_over_that_with_D_for_every_moving_H": 3.6}, "forward at 400 °C": {"log10_per_second": {"HISS": 11.8}, "rate_over_that_with_D_for_every_moving_H": 2.5}, "reverse at 125 °C": {"log10_per_second": {"HSE06": -2.3, "HISS": -5.4, "r²SCAN": -1.9, "r²SCAN+rVV10": -1.7, "RPBE": 1.0}, "spread_in_decades": 6.4, "rate_over_that_with_D_for_every_moving_H": 1.9}, "reverse at 400 °C": {"log10_per_second": {"HSE06": 4.1, "HISS": 2.3, "r²SCAN": 4.4, "r²SCAN+rVV10": 4.5, "RPBE": 6.1}, "spread_in_decades": 3.8, "rate_over_that_with_D_for_every_moving_H": 1.6}}, "electrons_in_HSE06": {"gap of amorphous HfO₂, eV": 5.55, "start": {"iao_charges": {"H251": -0.02, "H252": 0.06, "Al158": 0.64, "Al123": 1.21, "Hf17": 1.54}, "localised orbitals over the valence edge of amorphous HfO₂": [{"eV": 2.56, "spin": "both", "filling": 1.0, "largest_shares": {"Al158": 0.35, "Hf17": 0.15, "H252": 0.12}}, {"eV": 5.74, "spin": "both", "filling": 0.0, "largest_shares": {"Hf17": 0.28, "Hf23": 0.06, "O85": 0.05}}]}, "top": {"iao_charges": {"H251": -0.21, "H252": 0.0, "Al158": 0.81, "Al123": 1.27, "Hf17": 1.57}, "localised orbitals over the valence edge of amorphous HfO₂": [{"eV": 2.63, "spin": "both", "filling": 1.0, "largest_shares": {"H251": 0.23, "H252": 0.2, "Al158": 0.17, "Hf17": 0.08}}, {"eV": 5.64, "spin": "both", "filling": 0.0, "largest_shares": {"Hf17": 0.18, "Hf23": 0.05, "O85": 0.03, "Hf7": 0.03}}]}, "end": {"iao_charges": {"H251": -0.31, "H252": -0.29, "Al158": 1.17, "Al123": 1.3, "Hf17": 1.62}, "localised orbitals over the valence edge of amorphous HfO₂": [{"eV": 1.17, "spin": "both", "filling": 1.0, "largest_shares": {"H251": 0.55}}, {"eV": 5.68, "spin": "both", "filling": 0.0, "largest_shares": {"Hf17": 0.23, "Hf23": 0.09, "Hf27": 0.05, "H252": 0.05}}]}}, "ends_in_HSE06": {"start": [{"atom": "H251", "bonds_angstrom": {"H252": 0.761}}, {"atom": "H252", "bonds_angstrom": {"H251": 0.761}}, {"atom": "Al158", "bonds_angstrom": {"O245": 1.831, "O66": 1.847, "O232": 1.948, "Hf17": 3.363}, "bond_angles_degrees": [79.9, 93.4, 105.6, 108.4, 119.6, 131.4]}, {"atom": "Al123", "bonds_angstrom": {"O221": 1.766, "O116": 1.795, "O188": 1.796, "O100": 1.817}, "bond_angles_degrees": [88.3, 88.4, 103.5, 110.6, 114.5, 133.6]}, {"atom": "Hf17", "bonds_angstrom": {"O85": 2.085, "O197": 2.087, "O210": 2.129, "O93": 2.2, "O50": 2.212, "O81": 2.495, "Al158": 3.363}}], "end": [{"atom": "H251", "bonds_angstrom": {"Al157": 1.657}}, {"atom": "H252", "bonds_angstrom": {"Al158": 1.677, "Hf17": 2.15}, "bond_angles_degrees": [146.1]}, {"atom": "Al158", "bonds_angstrom": {"H252": 1.677, "O245": 1.765, "O66": 1.791, "O232": 1.808}, "bond_angles_degrees": [93.7, 97.8, 108.3, 112.5, 115.7, 123.7]}, {"atom": "Al123", "bonds_angstrom": {"O116": 1.771, "O221": 1.772, "O188": 1.773, "O100": 1.801}, "bond_angles_degrees": [89.1, 89.4, 106.0, 106.2, 121.4, 130.2]}, {"atom": "Hf17", "bonds_angstrom": {"O197": 2.084, "O93": 2.092, "O85": 2.1, "O210": 2.11, "H252": 2.15, "O50": 2.188, "O81": 2.434}}]}, "near_atoms_in_HSE06_angstrom": {"start": {"H252": [0.24, 0.27, 0.63], "H251": [0.72, 0.52, 1.17], "Al158": [-0.97, -1.28, -1.11], "Al123": [2.21, -1.24, -0.11], "Al157": [-0.71, 0.8, 2.64], "O188": [1.26, -1.91, 1.26], "O243": [-1.06, 2.06, 1.41], "O100": [2.8, 0.46, 0.14], "O245": [-0.1, -2.86, -0.76], "Hf17": [0.71, 1.27, -2.52], "O73": [-1.79, -0.59, 2.36], "Al127": [-0.48, 3.01, 0.03], "O232": [-2.74, -1.37, -0.31], "O81": [1.33, 2.74, -0.6], "O197": [-0.81, 2.45, -1.73], "O221": [2.44, -1.73, -1.79], "O186": [0.83, 0.22, 3.37], "O66": [-1.21, -1.68, -2.9], "Al172": [2.79, 2.32, 0.43], "Al149": [1.47, -1.44, 3.0], "Al159": [0.73, -3.61, 0.84], "O210": [2.84, 1.32, -2.6], "O50": [1.44, -0.34, -3.85], "O238": [-3.42, 0.18, -2.37], "O85": [-0.8, 1.04, -3.94], "O116": [3.7, -1.82, 0.7], "Al152": [4.18, -0.11, 1.22], "O93": [1.33, 2.68, -4.09], "O88": [-3.56, -3.26, -1.83]}, "top, those over 0.1 Å from the start": {"H252": [0.0, 0.0, 0.0], "H251": [0.23, 0.23, 0.95], "Al157": [-0.61, 0.76, 2.45]}, "end, those over 0.1 Å from the start": {"H252": [-0.14, -0.05, -1.25], "H251": [0.29, 0.12, 0.97], "Al158": [-1.13, -1.39, -1.11], "Al123": [2.24, -1.22, -0.01], "Al157": [-0.53, 0.68, 2.29], "O188": [1.36, -2.02, 1.3], "O243": [-1.12, 2.07, 1.31], "Hf17": [0.75, 1.38, -2.59], "O221": [2.34, -1.62, -1.74]}}, "other_routes_in_r²SCAN": ["Its top lies 1.43 eV under the given one's, and in it H251–H252 doesn't change as named.", "Its top lies 0.21 eV over the given one's."], "run_times": ["r²SCAN relaxation in our DFT code (250 atoms): 68 s on 16 vCPUs (AMD EPYC).", "r²SCAN single point with a search for lower states in our DFT code (250 atoms): 233 s on 16 vCPUs (AMD EPYC).", "sketches of the reaction's routes from a model of springs: 4 s on 2 vCPUs (AMD EPYC).", "searches for saddles and their ends with a learned potential, and not DFT (251 atoms): 38 s on one shared H100.", "r²SCAN single point in our DFT code, 3 runs (251 atoms): 65 to 82 s each on 16 vCPUs (Intel Xeon 6975P-C).", "r²SCAN relaxation of a reaction's end in our DFT code, 4 runs (251 atoms): 115 to 209 s each on 16 vCPUs (AMD EPYC, AMD EPYC 9755, Intel Xeon).", "r²SCAN relaxation of a reaction's end in our DFT code, 3 runs (249 to 251 atoms): 11 to 12 s each on one H100.", "r²SCAN elastic band in our DFT code, 3 runs (251 atoms): 42 to 47 s each on one H100.", "r²SCAN single point with a search for lower states in our DFT code, 4 runs (249 to 251 atoms): 16 to 29 s each on one H100.", "HSE06 relaxation in our DFT code (250 atoms): 497 s on 16 vCPUs (AMD EPYC).", "HSE06 single point with a search for lower states in our DFT code (250 atoms): 50 s on one H200.", "HSE06 relaxation of a reaction's end in our DFT code, 3 runs (249 to 251 atoms): 20 to 21 s each on one H100.", "HSE06 elastic band in our DFT code (251 atoms): 139 s on one H100.", "HSE06 single point with a search for lower states in our DFT code, 4 runs (249 to 251 atoms): 50 to 52 s each on one H100.", "HISS single point with a search for lower states in our DFT code, 4 runs (249 to 251 atoms): 75 to 84 s each on one H100.", "HISS single point with a search for lower states in our DFT code (250 atoms): 88 s on one H200.", "RPBE single point with a search for lower states in our DFT code, 4 runs (249 to 251 atoms): 11 to 18 s each on one H100.", "RPBE single point with a search for lower states in our DFT code (250 atoms): 129 s on 16 vCPUs (AMD EPYC).", "r²SCAN+rVV10 single point with a search for lower states in our DFT code, 4 runs (249 to 251 atoms): 14 to 20 s each on one H100.", "r²SCAN+rVV10 single point with a search for lower states in our DFT code (250 atoms): 223 s on 16 vCPUs (AMD EPYC).", "r²SCAN displacements of hydrogen in our DFT code, 3 runs (251 atoms): 353 to 1,887 s each on 16 vCPUs (AMD EPYC, Intel Xeon)."]}